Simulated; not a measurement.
{"formula": "MnFe6Al5", "space_group": "Cmmm", "property": "phonon-limited electrical resistivity", "method": {"name": "An attempt at harmonic phonons and their coupling to each spin's electrons by linear response in PBEsol, without spin–orbit coupling, and then at the Boltzmann equation with the spins held as they came out, whose result our own script scales to the converged plasma energies", "program": "dft"}, "notes": ["Magnons and disorder of the spins are left out. They add to the resistivity and mix the two spins' currents, the more so the nearer the ordering temperature is, which isn't calculated here.", "These numbers are for spins that are held in order, which can itself make directions differ. If the real crystal orders only below 300 K, or not at all, then at 300 K its current isn't polarised, and any disordered moments may scatter more than the phonons do.", "It's in PBEsol since we don't run r²SCAN's linear response on magnets.", "The remaining notes are on the crystal's structure and ground state.", "r²SCAN puts the magnetic metals Cr, Fe and Co too low in energy beside many of their compounds, so one that has been made can seem unstable, most of all where that element is among its competing phases.", "r²SCAN can give a metal moments that are too large, or that the real one lacks, and can choose the wrong order."], "caution": "Some of these results are doubtful; see the notes after them.", "structure": {"cell": {"a": 4.28, "b": 12.821, "c": 5.503}, "sites": [["Mn", "2a", 0, 0, 0], ["Fe", "4l", 0, 0.5, 0.2628], ["Fe", "8n", 0, 0.1664, 0.2431], ["Al", "2d", 0, 0, 0.5], ["Al", "4i", 0, 0.3382, 0], ["Al", "4j", 0, 0.3296, 0.5]], "relaxed_in": "r²SCAN", "starting_structure": "a calculated one from the Alexandria database"}, "values": {"resistivity_300K_microohm_cm": null}, "ground_state": {"method": "r²SCAN", "program": "dft", "energy_above_hull_meV_per_atom": 108, "magnetic_order": "antiferromagnetic"}, "notes_on_the_results": {"notes": ["No value is given. PBEsol loses or turns 83% of its moments, so the response would be of another state than the ground state's. Either state may be the real one.", "The run's numbers follow all the same. They may be far off.", "The DFT code relaxed the crystal again in PBEsol, starting from the ground state's magnetic order, where its volume is 10.4% smaller and its cell's proportions change by 10%. The moments within its atoms' spheres are 74% below the ground state's. Linear response gave its harmonic phonons and their coupling to each spin's electrons, on a mesh that stands for a supercell 11 Å wide.", "With the spins held as they came out, the Boltzmann equation gives a perfect crystal 156 μΩ cm from phonons at 300 K, as the inverse of its mean conductivity. It is 135 along a, 301 along b and 118 along c. The mean free path, weighted by the current, is 1.16 nm. That is so short that a real crystal's resistivity would begin to saturate.", "Carriers, in PBEsol: those of each spin have a plasma energy of 2.01 eV and 0.59 states per eV per atom, with λ = 1.41 and λ_tr = 1.28. λ_tr counts each collision by how much it turns the current.", "The two spins conduct alike along every direction, so the current isn't polarised.", "By Drude's formula, the resistivity is scaled from the plasma energies on the Fermi surface's mesh to the converged ones. On half as many points along each axis of that mesh, it differs by up to 5%. For any spin that carries much of the current, the full mesh's density of states is within 3% of the converged one. The phonons' own mesh wasn't refined. At q = (0, 0.5, 0), q = (0, 0.5, 0.5), q = (0.5, 0, 0), q = (0.5, 0, 0.5), q = (0.5, 0.5, 0) and q = (0.5, 0.5, 0.5) in the reciprocal axes of the cell that is given, where a distortion would double the magnetic cell, the phonons are merely interpolated, so an instability there could be missed.", "The remaining notes are on the crystal's structure and ground state.", "Against the structure on which the magnetic orders were first compared, the lowest one's relaxation strains the crystal by up to 1.6% and shifts atoms by up to 0.14 Å."], "on_the_method": {"known_error": "It leaves out magnons and disorder of the spins, and in our tests it gave 0.24 to 0.79 times the measured resistivities of seven magnets that are ordered at 300 K, and Fe's current a polarisation of 21%, against 77% measured in a film (arXiv:2412.20531). Those runs had passed the checks that this one failed."}}, "run_times": {"this_property": ["PBEsol single point (24 atoms, 32 k-points, spin-polarised): 18 s on 4 vCPUs (Intel Xeon).", "PBEsol single point (24 atoms, 324 k-points, spin-polarised): 20 s on 16 vCPUs (AMD EPYC).", "PBEsol relaxation, 2 runs (24 atoms, spin-polarised): 9 s (140 k-points, 2 steps) and 63 s (120 k-points, 8 steps) on 16 vCPUs.", "PBEsol DFPT electron–phonon coupling with its ground state and Boltzmann resistivity (24 atoms, 162 k-points, 6-point q-mesh, 3,072-point fine k- and q-mesh, spin-polarised): 6.6 h on 60 vCPUs (Intel Xeon).", "Together these used 397 vCPU-hours."]}}